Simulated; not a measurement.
{"material": "amorphous Hf₅₄Si₃₂Zr₁₄ oxide", "family": "amorphous high-κ oxides", "design": {"base": "Hf", "second": "Si", "second_percent": 32, "third": "Zr", "third_percent": 14, "fourth": null, "fourth_percent": 0, "nitrogen": 0}, "nominal_atomic_percent": {"Hf": 18.0, "O": 66.67, "Si": 10.67, "Zr": 4.67}, "method": "The learned potential PET-MAD-S 1.6 cooled 6 melts of about 100 atoms (starting temperature 4300 to 4500 K) at 95 to 98 K/ps, with its pressure corrected to DFT's, to 45% of their starting temperature, and then to 300 K in a few ps. r²SCAN+rVV10 then relaxed each glass's atoms and volume at 0 K. Springs kept the hot anions from pairing. So fast a quench leaves more disorder than a real glass has, and the composition may really crystallise or unmix. VASP then calculated the cells in r²SCAN+rVV10 at one k-point, without spin. A cell counts as relaxed if no force is over 0.15 eV/Å. A learned potential proposes how the ions follow a strain or a field, and directions in which it slides are pinned. That can leave one cell's modulus a fifth too high. The moduli are Voigt's averages, an upper bound. Neighbours are counted within 1.32 times the cation's usual distance to its three nearest anions, and their means are over the cations. The mean bond length averages each kind of bond's median. The formation energy is from the elements' crystals and molecules, whose runs had their own cutoff and k-meshes, with no correction. The electrons' responses are plain r²SCAN's. The spectrum is of independent electrons on a finer mesh, with the empty bands raised by HSE06's shift. Tauc's line is fitted where α is 30,000 to 200,000 per cm, and no gap is given where it ends well below the cells' lowest transitions. The index is at 633 nm, from ε∞ in a finite field, with that spectrum's dispersion.", "check_against_measurements": {"summary": "Against measurements on dense films and bulk glasses of oxides and oxynitrides, this method's mean error, and its root-mean-square error in a change, were: density 1% low and 5% (45 cases); Young's modulus 18% low and 21% (29 cases); index 1% high and 3% (34 cases); dielectric constant κ 3% low and 37% (76 cases); Tauc gap 13% low and 23% (31 cases, and 1 with no value). Over amorphous materials of all sorts, they were 1% high and 2% for 50 bond lengths, and 1% high and 13% for 53 coordination numbers. No formation energy or thermal conductivity was compared.", "properties": {"density": {"bar": "met", "least_change_taken_as_resolved": "12%"}, "Young's modulus": {"bar": "missed, with an error in a change of 21% (23% among films), against a bar of 11% and 64% for predicting no change", "least_change_taken_as_resolved": "26%"}, "refractive index": {"bar": "missed, with an error in a change of 4.1% among films, against a bar of 3.5% and 19% for predicting no change", "least_change_taken_as_resolved": "7%"}, "dielectric constant κ": {"bar": "missed, with an error in a change of 37% (45% among films), against a bar of 15% and 90% for predicting no change", "least_change_taken_as_resolved": "57%"}, "Tauc gap": {"bar": "missed, with an error in a change of 23%, against a bar of 9% and 39% for predicting no change", "least_change_taken_as_resolved": "26%"}, "mean bond length": {"bar": "missed, with an error in a change of 2.7% among films, against a bar of 2% and 22% for predicting no change", "least_change_taken_as_resolved": "4%"}, "mean coordination number": {"bar": "missed, with an error in a change of 13% (15% among films), against a bar of 10% and 69% for predicting no change", "least_change_taken_as_resolved": "17%"}}}, "density_g_per_cm3": {"mean": 6.636, "standard_error": 0.092, "cells": 6}, "youngs_modulus_gpa": {"mean": 121.742, "standard_error": 6.838, "cells": 5}, "refractive_index": {"mean": 1.932, "standard_error": 0.019, "cells": 4}, "static_dielectric_constant": {"mean": 14.534, "standard_error": 1.146, "cells": 4}, "tauc_gap_ev": {"mean": 5.514, "standard_error": 0.031, "cells": 4}, "mean_coordination": {"mean": 5.635, "standard_error": 0.065, "cells": 6}, "mean_bond_length_angstrom": {"mean": 2.006, "standard_error": 0.004, "cells": 6}, "formation_energy_ev_per_atom": {"mean": -3.439, "standard_error": 0.005, "cells": 6}, "reuss_lower_bound_on_youngs_modulus_gpa": 98.735, "neighbours": {"Hf": {"O": {"number": 6.352, "median_distance_angstrom": 2.113}}, "O": {"Hf": {"number": 1.715, "median_distance_angstrom": 2.113}, "Si": {"number": 0.648, "median_distance_angstrom": 1.631}, "Zr": {"number": 0.455, "median_distance_angstrom": 2.134}}, "Si": {"O": {"number": 4.047, "median_distance_angstrom": 1.631}}, "Zr": {"O": {"number": 6.5, "median_distance_angstrom": 2.134}}}, "spectrum": {"note": "Near and below the gap it includes the defect states that so fast a quench leaves.", "photon_energy_ev": [4.5, 5.0, 5.5, 6.0, 6.5, 7.0, 7.5, 8.0, 8.5], "epsilon_2": [0.0, 0.0, 0.036, 0.26, 0.936, 1.92, 2.996, 3.836, 4.064]}, "notes_on_the_results": {"remarks": ["Cell 6 gave no elastic constants. They came out unstable, which this method's noise can cause.", "HSE06's highest filled and lowest empty levels at Γ, which may be a defect's, lie 5.40, 5.46, 5.38, 5.40 eV apart in the cells. It puts the six levels on each side of the gap 1.16 eV further apart, on average, than r²SCAN does.", "Tauc's line is fitted to the cells' mean r²SCAN spectrum of independent electrons, raised by that much, where α is 30,000 to 200,000 cm⁻¹. α first reaches 10,000 cm⁻¹ at 5.70 eV and 100,000 cm⁻¹ at 6.40 eV.", "The cells' own indices are 1.979, 1.943, 1.895, 1.910, and those cells' mean density is 6.629 g/cm³."]}, "run_times": ["melt and quench on the learned potential PET-MAD-S 1.6 (with VASP's single points, to correct its pressure), 6 runs (99 to 102 atoms): 2,975 to 6,195 s each on 4 vCPUs (AMD EPYC, Intel Xeon).", "r²SCAN+rVV10 relaxation in VASP, 6 runs (99 to 102 atoms): 358 to 853 s each on 16 vCPUs (AMD EPYC, Intel Xeon).", "r²SCAN response to a field in VASP, 4 runs (99 to 102 atoms): 1,378 to 2,530 s each on 16 vCPUs (AMD EPYC).", "r²SCAN+rVV10 force constants in VASP, 4 runs (99 to 102 atoms): 811 to 1,003 s each on 16 vCPUs (AMD EPYC, Intel Xeon).", "r²SCAN+rVV10 elastic constants in VASP, 5 runs (99 to 102 atoms): 897 to 1,695 s each on 16 vCPUs (AMD EPYC).", "HSE06 levels in VASP, 4 runs (99 to 102 atoms): 136 to 356 s each on 16 vCPUs (AMD EPYC, Intel Xeon).", "r²SCAN optical spectrum in VASP, 4 runs (99 to 102 atoms): 416 to 983 s each on 16 vCPUs (AMD EPYC).", "r²SCAN+rVV10 elastic constants in VASP, with no result: 870 s on 16 vCPUs (Intel Xeon)."]}